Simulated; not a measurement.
{"formula": "BiZnF5", "space_group": "C2/c", "property": "refractive index and optical absorption", "method": {"name": "r²SCAN by independent particles, moved to HSE06's gap, without excitons, local fields, phonons or spin–orbit coupling", "program": "dft", "known_error": "In our tests on 54 crystals with direct gaps over 1.2 eV, it missed the refractive index measured below the gap by 3% on average, while Abbe numbers were about a quarter too high, and absorption near the edge was often only half the measured."}, "notes": ["If p, d or f levels of Bi form a band edge, spin–orbit coupling mixes them, which can brighten a weak or forbidden transition, though not one that parity forbids, and can shrink the spread between polarisations.", "The onsets share the error of HSE06's gap. In our tests on 56 compounds of Tl, Pb or Bi, HSE06 without spin–orbit coupling missed the measured gap by 0.5 eV on average, and was usually too wide.", "Coordinates of k are in the reciprocal axes of the conventional cell.", "The remaining notes are on the crystal's structure and ground state.", "Without spin–orbit coupling, the gap in r²SCAN of a compound of Pb, Bi or Po can be far wider than the real one, as it is in PbTe and Bi₂Te₃.", "With spin–orbit coupling a gap in r²SCAN is usually too narrow, so it needn't be nearer the real one than the gap without."], "caution": "Some of these results are doubtful; see the notes after them.", "values": {"refractive_index_at_long_wavelengths": 1.61, "electronic_permittivity": 2.6, "refractive_index_at_589_nm": 1.63, "refractive_index_at_589_nm_by_polarisation": {"at 4° from c": 1.62, "nearly perpendicular to the bc plane": 1.64, "along b": 1.64}, "birefringence_at_long_wavelengths": 0.025, "birefringence_at_589_nm": 0.024, "abbe_number": 37, "onset_of_direct_absorption_at_1_per_μm_eV": 5.52, "onset_above_band_gap_eV": 0.11, "onset_of_direct_absorption_at_10_per_μm_eV": 5.73, "direct_absorption_at_589_nm_per_μm": 0, "efficiency_of_an_ideal_solar_cell_0.5_μm_thick_by_direct_absorption_percent": 0.0}, "structure": {"cell": {"a": 9.204, "b": 6.627, "c": 8.488, "beta": 118.14}, "sites": [["Bi", "4a", 0, 0, 0], ["Zn", "4e", 0, 0.4853, 0.25], ["F", "4e", 0, 0.1443, 0.25], ["F", "8f", 0.0384, 0.3179, 0.9395], ["F", "8f", 0.2302, 0.4362, 0.3366]], "relaxed_in": "r²SCAN", "starting_structure": "a calculated one from the Materials Project"}, "ground_state": {"method": "r²SCAN", "program": "dft", "energy_above_hull_meV_per_atom": 137, "magnetic_order": "none"}, "notes_on_the_results": {"notes": ["Every transition is moved up by 1.00 eV, which makes the least direct gap 5.47 eV, as in HSE06. The band gap in HSE06 is 5.40 eV, and without phonons nothing is absorbed between the two.", "The transition across r²SCAN's least direct gap, at the zone-boundary point k = (0.5, 0.5, 0), is weak: its Kane energy 2|p|²/m is 0.56 eV, as a mean over polarisations. The first transition at that point whose mean Kane energy is 1 eV or more lies 0.58 eV higher.", "Some polarisation reaches 1 per μm at 5.48 eV, and at 5.85 eV all of them do, a spread of 0.37 eV. The first polarisation lies at 7° from c and the last along b, 90° apart.", "Up to 12 eV, the mean ε₂, smoothed by 0.1 eV, has a peak of 3.3 at 8.3 eV.", "Spin–orbit coupling, which is left out, narrows the least direct gap by 0.69 eV, and may move the onsets by as much.", "The remaining notes are on the crystal's structure and ground state.", "Another structure of this formula, one from the Materials Project in space group C2/c too but with its atoms arranged differently, lies 76 meV per atom below the crystal."]}, "run_times": {"this_property": ["HSE06 single point with band energies (14 atoms, 30 k-points, bands at 5 k-points): 22 s on 16 vCPUs (Intel Xeon).", "r²SCAN single point with independent-particle optics (14 atoms, 75 k-points, 109 bands, k·p interpolation between the k-points): 86 s on 4 vCPUs (Intel Xeon).", "r²SCAN single point with independent-particle optics (14 atoms, 75 k-points, 1 k-point for the optics, 27 empty bands): 25 s on 4 vCPUs (Intel Xeon).", "Together these used 13 vCPU-minutes."]}}